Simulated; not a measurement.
{"formula": "Ag4Zn5Al2", "space_group": "P2/m", "property": "plasma frequency and Fermi velocity", "method": {"name": "r²SCAN", "program": "The DFT code and BoltzTraP2 26.3.1", "known_error": "In our tests on 28 metals, its plasma frequencies missed the measured ones by 13% in the median and were mostly too high, most of all in the magnets Fe and FeSn, at 1.7 and 2.6 times the measured."}, "notes": ["BoltzTraP2 interpolated the bands from 6472 irreducible k-points. The sums over the Fermi surface are at 300 K, without spin–orbit coupling. The plasma frequency is Drude's, unscreened. All electrons are taken to have one mean free path λ, which isn't calculated. Correlations that make electrons heavier are left out."], "structure": {"cell": {"a": 6.749, "b": 2.872, "c": 9.033, "beta": 93.99}, "sites": [["Ag", "2m", 0.214, 0, 0.5513], ["Ag", "2m", 0.3373, 0, 0.1074], ["Zn", "1b", 0, 0.5, 0], ["Zn", "2n", 0.0531, 0.5, 0.2889], ["Zn", "2n", 0.2962, 0.5, 0.8415], ["Al", "2n", 0.4387, 0.5, 0.3567]], "relaxed_in": "r²SCAN", "starting_structure": "a calculated one from the Alexandria database"}, "values": {"plasma_frequency_eV": 6.04, "rms_fermi_velocity_1e5_m_per_s": 9.89, "resistivity_times_mean_free_path_1e-16_ohm_m2": 14.2, "lowest_plasma_frequency_eV": 5.86, "highest_plasma_frequency_eV": 6.25, "resistivity_times_mean_free_path_along_best_axis_1e-16_ohm_m2": 13.6, "resistivity_times_mean_free_path_along_worst_axis_1e-16_ohm_m2": 15.1}, "ground_state": {"method": "r²SCAN", "program": "dft", "energy_above_hull_meV_per_atom": 70, "magnetic_order": "none"}, "notes_on_the_results": {"notes": ["The plasma frequency is 6.25 eV at 19° from c, 6.00 at 19° from the normal to the bc plane and 5.86 along b, with a root mean square of 6.04. On their own k-mesh, these sums have 0.23 states per eV and atom at the Fermi level.", "The resistivity times λ is 13.6 × 10⁻¹⁶ Ω m² along b, 14.0 along c and 15.1 normal to the bc plane, with a harmonic mean of 14.2."]}, "run_times": {"this_property": ["r²SCAN single point with band energies, 18 runs (11 atoms, 252 k-points): from 11 s (bands at 121 k-points) to 24 s (bands at 809 k-points) on 16 vCPUs, summing to 5.7 min.", "BoltzTraP2, band interpolation and Boltzmann transport, 4 runs (11 atoms): from 11 s (6 bands, 121 irreducible k-points) to 35 s (7 bands, 2,388 irreducible k-points) on 4 vCPUs (Intel Xeon), summing to 74 s.", "BoltzTraP2, band interpolation and Boltzmann transport (11 atoms, 7 bands, 6,472 irreducible k-points): 2.1 min on 32 vCPUs (AMD EPYC).", "Together these used 2.7 vCPU-hours."]}}